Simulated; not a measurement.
{"formula": "BaMg9In2", "space_group": "I4_1/amd", "property": "Bader charges", "method": {"name": "r²SCAN, with Bader's analysis of an all-electron density by linearised augmented plane waves (LAPW), on the structure that was relaxed by PAW", "program": "The DFT code, after a first analysis in the DFT code", "known_error": "LAPW is used since a first analysis by PAW showed a very flat density between the atoms. There a small change of the density can create, remove or multiply the electrons outside the atoms, and the DFT code warns that even a small error or strain can change an atom's charge by over 1 e. We give no figure for LAPW's own error, and these values are for one functional, one volume and one k-mesh, and for its default basis. A larger basis can still change or remove a faint maximum."}, "notes": ["Sites are numbered by element in the order of the structure's list, and are given only where an element's atoms differ by 0.05 e or more.", "A Bader charge is not an oxidation state: in a salt it's usually smaller, and in an alloy it also counts how the atoms share the space.", "Our own script averages the atoms' charges, and gives any maximum of the density on a bond between two like atoms of a non-metal or metalloid to those atoms.", "Electrons between the atoms, as in an electride, count as an atom's unless the density has a maximum there."], "structure": {"origin_choice": 2, "cell": {"a": 12.331, "c": 8.017}, "sites": [["Ba", "4a", 0, 0.75, 0.125], ["Mg", "4b", 0, 0.25, 0.375], ["Mg", "32i", 0.1237, 0.0464, 0.1826], ["In", "8d", 0, 0, 0.5]], "relaxed_in": "r²SCAN", "starting_structure": "a calculated one from the Alexandria database"}, "values": {"mean_charges_e": {"Ba": 1.11, "Mg": 0.7, "In": -3.7}, "charges_of_unlike_sites_e": {"Mg1": 1.15, "Mg2": 0.64}, "mean_basin_volumes_Å3": {"Ba": 32.3, "Mg": 16.6, "In": 61.4}}, "ground_state": {"method": "r²SCAN", "program": "dft", "energy_above_hull_meV_per_atom": 12, "magnetic_order": "none"}, "notes_on_the_results": {"notes": ["LAPW finds no maxima of the density that belong to no atom, but a small change of the density could create some.", "A run by PAW on the same build, with a cutoff of 700 eV, has no electrons outside the atoms, and the same charges within 0.02 e."]}, "run_times": {"this_property": ["r²SCAN single point with Bader charges (24 atoms, 160 k-points): 31 s on 16 vCPUs (AMD EPYC).", "r²SCAN all-electron LAPW single point with Bader charges (24 atoms, 160 k-points): 3.4 min on 4 vCPUs (Intel Xeon).", "r²SCAN single point with Bader charges (24 atoms, 160 k-points, 700 eV cutoff): 75 s on 4 vCPUs (Intel Xeon).", "Together these used 27 vCPU-minutes."]}}